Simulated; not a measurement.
{"material": "amorphous TeO₂", "defect": "interstitial F", "method": "These results are calculated by density functional theory, in the hybrid HSE06 unless a key names another functional. The film is modelled by 6 periodic cells, with no surface, which were chosen from 8 for a low energy and a wide gap. First the learned potential PET-MAD-S 1.6 quenched them from the melt at about 50 K/ps, with springs to keep hot anions from pairing. r²SCAN then aged each by keeping whichever of over 100 local disturbances lowered it, and r²SCAN+rVV10 relaxed it to zero stress. Plain r²SCAN then relaxed its atoms once more. Each site is a random hollow of a cell. The film only relaxes about the defect, and isn't melted or annealed with it, so an impurity that was there during growth may be bonded otherwise. The search can move the defect by a bond or more, and to another place at each charge. Our plane-wave PAW DFT code relaxed each charge at fixed volume and spin, first in r²SCAN (500 eV) from distorted starts and from the neighbouring charges' structures, and then in HSE06 (450 eV) from the best of those, at Γ. Spin–orbit coupling and zero-point motion are left out. Charged cells have Kumagai and Oba's correction, and vertical levels that of Gake et al., both in our own code, with the film's dielectric constants from perturbation theory in r²SCAN, at Γ in one to three of its cells.", "known_error": "In our tests, mostly on vacancies, H and main-group guests in oxides and nitrides, a site's thermodynamic level in HSE06 moved by 0.05 eV in VASP at the same structures (root mean square), by 0.2 in a cell four times as large, and by 0.2 with 60% more starts, which moved a mean of six sites by 0.1. Most hardly moved, and a few by 1 eV or more. Those starts moved HSE06's vertical levels by 0.4 eV, and formation energies in both HSE06 and r²SCAN by 0.2, apart from two sites in Si₃N₄. Where we compared them, HSE06's gaps of such cells lay from about 1.5 eV under measured ones (SiO₂ and AlN) to about 1 over (Nb₂O₅), so whether a level near an edge is in a real film's gap isn't settled.", "check_against_measurements": "In HSE06, eleven vertical levels in amorphous oxides were 0.9 eV from measured absorption, photoemission and detrapping energies (root mean square), which misses our bar of 0.6, though an absorption also has the attraction that these leave out. The error in a change was 1.2 eV, against 2.1 for predicting none. HSE06's thermodynamic levels in two silicate glasses failed against redox potentials in melts: under 80% of pairs were in order, and changes were worse than predicting none. A melt compensates each charge and these cells don't, and the errors follow the defect's charge, by about 1 eV for each unit.", "definitions": "A level is the Fermi level at which two relaxed charges are equal in energy, whatever barrier lies between them. A vertical level keeps the atoms of its first charge, and has no attraction between electron and hole. Each method's edges are its own highest filled and lowest empty levels of the same cell with nothing added. They can be tail states, and they and the film's own traps can lie on the miscoordinated atoms that a fast quench leaves. U is the level at which a charge gains an electron less that at which it loses one. It is given only at sites where every carrier is on or beside the defect, so its mean needn't be the difference of the mean levels. A carrier counts as spread if under about half of it lies in a sphere of 15 atoms' volume. So small a cell can't hold a shallow, hydrogen-like state. A state with no unpaired electron is spin-restricted. Each method has its own state of each charge, which is the lowest that it found, except that one with a spread carrier has to be 0.7 eV lower to count, and one with a carrier trapped elsewhere 0.5 eV. Charges that weren't tried can be lower, as the film itself can trap further carriers. A bond is any contact within 0.45 Å of the covalent radii's sum that no third atom bridges at over 80°. Formation energies have the Fermi level at the method's own valence edge, and exchange atoms with F₂ molecules. They leave out what the glass itself gained, where undoing the defect shows a gain. An atom's spin or share is that in its Voronoi cell.", "charges_tried": ["0", "−1"], "site": "1 of 6", "place_angstrom": [11.94, 6.61, 1.93], "the_host_cells_atoms_by_number_of_bonds_in_r2scan": {"O": {"1": 5, "2": 60, "3": 3}, "Te": {"3": 7, "4": 22, "5": 5}}, "structure_before_relaxing_made_from_the_r2scan_host": {"lattice_angstrom": [[11.894, 0.206, -0.217], [0.2, 11.79, -0.19], [-0.205, -0.193, 11.288]], "positions_angstrom": {"O1": [2.21, 4.46, 8.85], "O2": [6.53, 3.97, 1.9], "O3": [2.12, 2.69, 11.15], "O4": [11.1, 4.99, 8.81], "O5": [1.44, 1.17, 5.72], "O6": [6.13, 6.05, 4.78], "O7": [7.76, 10.68, 8.8], "O8": [3.47, 2.15, 4.01], "O9": [0.58, 11.64, 7.72], "O10": [4.04, 11.65, 2.13], "O11": [8.65, 6.11, 3.17], "O12": [6.96, 3.27, 10.67], "O13": [4.02, 6.39, 2.99], "O14": [11.91, 0.46, 3.12], "O15": [9.44, 11.64, 6.74], "O16": [11.29, 5.14, 3.7], "O17": [0.77, 2.65, 7.85], "O18": [10.37, 1.85, 8.34], "O19": [0.16, 1.11, 0.31], "O20": [1.53, 3.84, 5.08], "O21": [10.09, 8.66, 6.51], "O22": [5.46, 8.02, -0.39], "O23": [8.98, 9.39, 4.26], "O24": [7.73, 1.47, 8.66], "O25": [0.63, 7.56, 5.93], "O26": [10.71, 2.7, 3.74], "O27": [9.39, 2.39, 10.83], "O28": [6.33, 3.64, 8.11], "O29": [0.35, 8.3, 0.06], "O30": [11.64, 10.17, 4.73], "O31": [12.02, 7.44, 8.4], "O32": [8.0, 5.2, 6.69], "O33": [4.45, 2.4, 1.49], "O34": [3.13, 10.97, 8.52], "O35": [6.31, 9.31, 4.56], "O36": [0.74, 5.66, 11.02], "O37": [1.7, 5.24, 2.71], "O38": [11.4, 3.94, 1.26], "O39": [2.45, 9.65, 5.96], "O40": [6.12, 10.71, 0.48], "O41": [1.03, 10.29, 10.0], "O42": [5.08, 10.09, 6.92], "O43": [4.25, 8.02, 4.93], "O44": [8.81, 5.07, 0.49], "O45": [7.54, 7.85, 6.52], "O46": [4.6, 9.09, 2.47], "O47": [10.01, 6.34, 5.62], "O48": [10.79, 3.91, 6.27], "O49": [5.95, 3.59, 5.44], "O50": [4.11, 0.69, 6.38], "O51": [7.52, 6.53, 9.45], "O52": [8.77, 10.65, 0.3], "O53": [3.41, 1.8, 8.74], "O54": [6.19, 1.81, 3.61], "O55": [4.81, 6.1, 9.04], "O56": [1.64, 10.48, 1.33], "O57": [2.61, 7.63, 10.27], "O58": [3.59, 5.32, 0.14], "O59": [3.02, 0.16, 11.17], "O60": [1.59, 7.94, 3.24], "O61": [7.55, 11.6, 4.53], "O62": [8.55, 2.24, 5.02], "O63": [9.66, 8.86, 9.7], "O64": [9.25, 0.77, 2.26], "O65": [7.17, 1.32, 0.73], "O66": [2.77, 7.43, 7.61], "O67": [7.71, 7.5, 0.85], "O68": [11.44, 9.77, 2.12], "Te69": [6.1, 5.13, 6.54], "Te70": [9.26, 6.58, 1.53], "Te71": [10.16, 0.87, 3.9], "Te72": [7.91, 9.32, 10.11], "Te73": [1.35, 8.66, 7.29], "Te74": [10.76, 8.46, 4.71], "Te75": [4.12, 7.83, 9.1], "Te76": [2.84, 1.34, 1.45], "Te77": [12.37, 4.76, 7.45], "Te78": [7.64, 11.56, 1.57], "Te79": [4.21, 9.98, 5.25], "Te80": [1.49, 0.18, 9.62], "Te81": [2.44, 6.72, 0.54], "Te82": [5.63, 7.49, 3.6], "Te83": [6.3, 6.21, 10.78], "Te84": [2.8, 2.44, 5.76], "Te85": [0.64, 3.61, 3.24], "Te86": [5.13, 3.34, 3.06], "Te87": [1.01, 10.26, 3.34], "Te88": [6.88, 1.57, 5.43], "Te89": [11.19, 6.9, 9.94], "Te90": [11.53, 1.53, 6.77], "Te91": [3.37, 3.54, 10.01], "Te92": [9.76, 4.54, 4.77], "Te93": [4.47, 0.24, 8.17], "Te94": [7.79, 9.93, 5.64], "Te95": [7.96, 3.34, 9.02], "Te96": [9.04, 7.0, 7.18], "Te97": [11.92, 10.37, 0.14], "Te98": [2.41, 6.52, 4.06], "Te99": [9.42, 11.98, 8.54], "Te100": [8.15, 3.11, 1.05], "Te101": [4.36, 10.14, 0.96], "Te102": [11.28, 2.83, 10.88], "F103": [11.94, 6.61, 1.93]}}, "gap_in_hse06_ev": 4.0, "gap_in_r2scan_ev": 3.18, "levels": [{"charges": "0/−1", "above_valence_edge_in_hse06_ev": 0.66, "below_conduction_edge_in_hse06_ev": 3.34, "above_valence_edge_in_r2scan_ev": 0.28}], "vertical_levels": [{"from_charge": "0", "to_charge": "−1", "above_valence_edge_in_hse06_ev": 2.08, "below_conduction_edge_in_hse06_ev": 1.92}], "states_in_hse06": [{"charge": "0", "unpaired_electrons": 1, "carriers": "on or beside the defect", "lowest_of_the_charges_tried_at_fermi_levels": "below 0.66 eV", "formation_energy_in_hse06_ev": -0.72, "formation_energy_in_r2scan_ev": -0.99, "bonds_of_the_added_F": "Te at 1.96 Å", "atoms_with_most_spin": [{"atom": "Te70", "spin": 0.31, "from_the_added_atom_angstrom": 2.0, "bonds": "O at 1.80, O at 1.84, O at 1.93, F at 1.96 Å"}, {"atom": "O67", "spin": 0.26, "from_the_added_atom_angstrom": 3.8, "bonds": "Te at 1.93, Te at 2.11 Å"}, {"atom": "F103", "spin": 0.17}, {"atom": "O11", "spin": 0.14, "from_the_added_atom_angstrom": 2.9, "bonds": "Te at 1.80 Å"}], "other_minima": [{"uncorrected_energy_over_this_in_hse06_ev": -0.24, "unpaired_electrons": 1, "carriers": "some trapped elsewhere in the film"}], "unpaired_electrons_tried_in_either_method": [1], "starts": {"HSE06": 2, "r²SCAN": 14}, "largest_force_ev_per_angstrom": 0.037, "relaxed_positions_of_atoms_that_moved_over_0.15_angstrom": {"O22": [5.37, 8.08, -0.52], "O38": [11.46, 3.75, 1.31], "O51": [7.51, 6.74, 9.43], "O55": [4.81, 6.31, 8.85], "O67": [7.29, 7.33, 0.93], "Te70": [9.0, 6.64, 1.53], "Te75": [4.02, 7.99, 9.02], "Te83": [6.14, 6.26, 10.55], "F103": [10.96, 6.67, 1.45]}}, {"charge": "−1", "unpaired_electrons": 0, "lowest_of_the_charges_tried_at_fermi_levels": "above 0.66 eV", "formation_energy_in_hse06_ev": -0.06, "formation_energy_in_r2scan_ev": -0.71, "correction_included_in_hse06_ev": 0.03, "bonds_of_the_added_F": "Te at 1.99 Å", "unpaired_electrons_tried_in_either_method": [0], "starts": {"HSE06": 1, "r²SCAN": 13}, "largest_force_ev_per_angstrom": 0.042, "relaxed_positions_of_atoms_that_moved_over_0.15_angstrom": {"O6": [6.0, 6.07, 4.87], "O7": [7.81, 10.51, 8.82], "O11": [8.85, 5.94, 3.19], "O16": [11.4, 5.09, 3.82], "O19": [0.15, 1.04, 0.08], "O22": [5.34, 8.04, -0.49], "O24": [7.7, 1.36, 8.79], "O26": [10.79, 2.69, 3.88], "O36": [0.83, 5.66, 10.88], "O38": [11.46, 3.6, 1.38], "O49": [6.1, 3.56, 5.37], "O51": [7.58, 6.96, 9.65], "O52": [8.83, 10.85, 0.3], "O55": [4.89, 6.31, 8.73], "O63": [9.75, 8.9, 9.89], "O67": [7.13, 7.14, 1.15], "Te70": [9.11, 6.72, 1.55], "Te72": [8.0, 9.31, 10.27], "Te85": [0.72, 3.56, 3.37], "F103": [11.05, 6.32, 1.38]}}]}